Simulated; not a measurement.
{"formula": "NaCl·2H2O", "space_group": "P2_1/c", "property": "electric field gradients and quadrupole couplings", "method": {"name": "r²SCAN+rVV10", "program": "dft", "known_error": "In our tests on 74 crystals, 83 quadrupole couplings of various elements lay typically 10% from the measured ones, and within 25% four times in five, though small ones can be far off."}, "notes": ["The gradients are for atoms at rest. Vzz is the tensor's principal value of largest size. A coupling is the size of eQVzz/h, for the isotope's tabulated quadrupole moment Q (Stone, IAEA, INDC(NDS)-0833, 2021). A site's number counts its element's sites in the structure's order.", "Our tests had no ²H. Where water or a CH₃, NH₃ or NH₄ group turns, a measured coupling is an average, and can be far smaller.", "The remaining notes are on the crystal's structure and ground state.", "The gap in r²SCAN+rVV10 is typically 20 to 30% too narrow, by our tests."], "caution": "Some of these results are doubtful; see the notes after them.", "values": {"sites": {"Na": {"Vzz_1e21_V_per_m2": -0.61, "asymmetry": 0.55, "isotope": "23Na", "quadrupole_coupling_size_MHz": 1.52, "highest_NQR_line_MHz": 0.8}, "O1": {"Vzz_1e21_V_per_m2": -14.6, "asymmetry": 0.79, "isotope": "17O", "quadrupole_coupling_size_MHz": 9.03, "highest_NQR_line_MHz": 2.47}, "O2": {"Vzz_1e21_V_per_m2": -14.2, "asymmetry": 0.82, "isotope": "17O", "quadrupole_coupling_size_MHz": 8.79, "highest_NQR_line_MHz": 2.4}, "H1": {"Vzz_1e21_V_per_m2": 3.69, "asymmetry": 0.12, "isotope": "2H", "quadrupole_coupling_size_MHz": 0.255, "highest_NQR_line_MHz": 0.199}, "H2": {"Vzz_1e21_V_per_m2": 3.73, "asymmetry": 0.13, "isotope": "2H", "quadrupole_coupling_size_MHz": 0.258, "highest_NQR_line_MHz": 0.202}, "H3": {"Vzz_1e21_V_per_m2": 3.99, "asymmetry": 0.12, "isotope": "2H", "quadrupole_coupling_size_MHz": 0.276, "highest_NQR_line_MHz": 0.215}, "H4": {"Vzz_1e21_V_per_m2": 3.77, "asymmetry": 0.13, "isotope": "2H", "quadrupole_coupling_size_MHz": 0.261, "highest_NQR_line_MHz": 0.204}, "Cl": {"Vzz_1e21_V_per_m2": 1.61, "asymmetry": 0.45, "Vzz_axis": "at 34° to the line to its nearest atom, an H", "isotope": "35Cl", "quadrupole_coupling_size_MHz": 3.18, "highest_NQR_line_MHz": 1.64}}}, "structure": {"cell": {"a": 6.281, "b": 10.021, "c": 6.423, "beta": 115.24}, "sites": [["Na", "4e", 0.0183, 0.1692, 0.4535], ["O", "4e", 0.2156, 0.6785, 0.8296], ["O", "4e", 0.2319, 0.0101, 0.7345], ["H", "4e", 0.2248, 0.5874, 0.7798], ["H", "4e", 0.2527, 0.0418, 0.8856], ["H", "4e", 0.3744, 0.6955, 0.9451], ["H", "4e", 0.386, 0.5212, 0.2536], ["Cl", "4e", 0.2904, 0.122, 0.2159]], "relaxed_in": "r²SCAN+rVV10", "starting_structure": "a measured one from the Crystallography Open Database"}, "ground_state": {"method": "r²SCAN+rVV10", "program": "dft", "energy_above_hull_meV_per_atom": 6, "magnetic_order": "none"}, "notes_on_the_results": {"notes": ["By Löwdin's projections, Cl's p orbital along the axis of Vzz holds 1.87 electrons, and the two across it 1.90 each on average. These counts move charge from anions to cations, so they compare only between sites with like neighbours, and to about 0.03 electron. In our tests an imbalance of under 0.2 electron followed the gradient poorly.", "Where the asymmetry is near 1, Vzz's sign and axis say little."]}, "run_times": {"this_property": ["r²SCAN+rVV10 single point with electric field gradients (32 atoms, 108 k-points): 10 s on 16 vCPUs (AMD EPYC).", "r²SCAN+rVV10 single point (32 atoms, 108 k-points): 24 s on 16 vCPUs (AMD EPYC).", "Together these used 9.1 vCPU-minutes."]}}